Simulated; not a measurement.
{"formula": "Y2GaAl", "space_group": "Fm-3m", "property": "optical response and colour of a metal", "method": {"name": "r²SCAN", "program": "dft", "known_error": "In our tests on 21 metals, its reflectance near 633 nm missed the measured one by 4 percentage points in the median, but by 19 to 28 in copper, TiN and AuAl₂, and in an earlier test by 38 in VN."}, "notes": ["The spectrum is that of independent particles, without local fields or spin–orbit coupling. The free electrons' damping isn't calculated, but taken as 0.1 eV. The transitions between bands are smeared by 0.1 eV, and their lifetimes, which would smooth peaks and dips, are left out.", "A reflectance is a flat surface's at normal incidence, and the colour is that of its mirror reflection in daylight. They and ε are means over polarisations. The film is free-standing and has that mean ε, and the sunlight is AM1.5G. The sphere is far smaller than the wavelength, and a value for a range is a mean over photon energy.", "The lowest plasmon is taken as the first energy at which ε₁ rises through zero with an ε₂ under 2, or under 5 if that zero is sharp. The strongest peak of energy loss can lie far higher. Over 8 eV ε₁ often grazes zero, so the plasmon can be many eV wide, and another zero could have counted. Its energy hasn't been tested against measurement."], "structure": {"cell": {"a": 7.173}, "sites": [["Y", "8c", 0.25, 0.25, 0.25], ["Ga", "4a", 0, 0, 0], ["Al", "4b", 0.5, 0.5, 0.5]], "relaxed_in": "r²SCAN", "starting_structure": "a calculated one from the Alexandria database"}, "values": {"unscreened_plasma_energy_of_free_electrons_eV": 4.01, "lowest_plasmon_eV": 13.59, "interband_onset_eV": 0.45, "reflectance_percent": {"450 nm": 63, "550 nm": 61, "633 nm": 62, "650 nm": 62}, "permittivity_at_633_nm": {"ε1": -2.7, "ε2": 31}, "interband_ε2": {"0.5 eV": 1.9, "0.75 eV": 8.2, "1 eV": 18, "1.25 eV": 37, "1.5 eV": 40, "2 eV": 30, "3 eV": 15, "5 eV": 5.7}, "plasmonic_quality_−ε1/ε2_at_633_nm": 0.09, "colour_CIELAB": {"L*": 83, "a*": 1, "b*": -2, "C*": 2}, "sunlight_absorbed_by_an_opaque_piece_percent": 40, "daylight_through_a_10_nm_film_percent": 16, "absorption_of_a_small_sphere_in_water_um2_per_um3": {"400 to 700 nm": 11, "700 to 1350 nm": 2.8}, "mean_interband_ε2_from_800_to_2500_nm": 22}, "ground_state": {"method": "r²SCAN", "program": "dft", "energy_above_hull_meV_per_atom": 98, "magnetic_order": "none"}, "notes_on_the_results": {"notes": ["The mean ε₁ first rises through zero at 0.64 eV, but with an ε₂ of 11 that is too damped to count as a plasmon. The lowest zero that is sharp, or has little loss, is the plasmon at 13.59 eV.", "Up to 8 eV, the mean ε₂ of the transitions between bands has local peaks of 41 at 1.4 eV, 11 at 4.0 eV, 5.8 at 5.0 eV and 7.0 at 6.6 eV. It first reaches 1 at 0.45 eV. A clear window, in which it stays under 1 just above the plasmon, is looked for only where the plasmon lies under 5 eV.", "Between 0.5 and 5 eV, a small sphere of it in water absorbs with its most prominent peak at 4.62 eV, where its cross-section for each volume is 118 μm² per μm³ and ε is −3.6 + 4.2i. The sphere's plasmon needs ε₁ near −3.5 and a small ε₂.", "The remaining notes are on the crystal's structure and ground state.", "Another structure of this formula, one from Alexandria in space group P2_1/m, lies 94 meV per atom below the crystal."]}, "run_times": {"this_property": ["r²SCAN single point with independent-particle optics (4 atoms, 9×9×9 k-mesh, 57 bands, k·p interpolation between the k-points): 20 s on 4 vCPUs (Intel Xeon)."]}}